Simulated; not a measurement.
{"formula": "Hf3SiO8", "space_group": "I-42m", "property": "point defect", "of": {"defect": "F on O's site", "site": ["O", "8i", 0.19, 0.19, 0.1614]}, "method": {"name": "HSE06 supercell at one k-point, with the atoms held where r²SCAN left them after a search in PBEsol, and corrected for its size", "program": "VASP 6.6.1, with our DFT code for the band gap and the permittivities, and pydefect 0.10.1 for the correction", "known_error": "Twenty donors' levels were 0.13 eV from measured ones on average, but the eight deeper than 0.1 eV were 0.3 off and the worst 1.2."}, "notes": ["VASP then ran HSE06 on six of the defect's structures and on the perfect cell, with the atoms held. Those are the states that were stable in r²SCAN or might become so, and the hybrid hasn't tested any other charge. The valence-band top is the perfect cell's highest level, moved by r²SCAN's step from its k-point to the true top, and the gap of 6.3 eV is HSE06's by our DFT code. These values leave out spin–orbit coupling, which hardly changes the ground state's gap.", "Only the nearest neighbours are listed, so longer bonds may be left out.", "The remaining notes are on the crystal's structure and ground state.", "The gap in r²SCAN is typically 20 to 30% too narrow, by our tests."], "caution": "Some of these results are doubtful; see the notes after them.", "structure": {"cell": {"a": 4.934, "c": 10.405}, "sites": [["Hf", "2a", 0, 0, 0], ["Hf", "4d", 0, 0.5, 0.25], ["Si", "2b", 0, 0, 0.5], ["O", "8i", 0.19, 0.19, 0.1614], ["O", "8i", 0.2026, 0.2026, 0.4162]], "relaxed_in": "r²SCAN", "starting_structure": "an ordered model of a disordered alloy, made by putting other elements into a structure from the Materials Project or the Crystallography Open Database and relaxing it with the learned potential PET-OMat"}, "values": {"host_band_gap_eV": 6.32, "stable_charges": [1, 0], "further_charges_may_be_stable": true, "transition_levels": [{"charges": "+1/0", "above_valence_band_eV": 5.61, "below_conduction_band_eV": 0.71}]}, "ground_state": {"method": "r²SCAN", "program": "our DFT code", "energy_above_hull_meV_per_atom": 58, "magnetic_order": "none"}, "notes_on_the_results": {"notes": ["Charges from +1 to −3 were calculated, in a supercell of 96 atoms whose images lie 9.9 Å apart. There, at one mean-value k-point, away from Γ, VASP relaxed 19 defect structures with PBEsol, and then, with r²SCAN, the best at each charge that the defect held. A relaxation stops, often at its first step in the second functional, once it is predicted to gain under 4 meV more in the first or 8 meV in the second, and that gain is counted. One that runs out of steps may have up to 50 meV left. The size correction (after Kumagai and Oba) uses a static permittivity of 15 to 22 by axis. Of two sites it is on the one that is lowest at a charge of +1, by 0.21 eV in PBEsol. Its other charges were started only there, and on another site its levels may differ.", "The study in r²SCAN has these doubts. A charge more negative than −1 would be unusual for this defect, and isn't counted. Its last electrons may be trapped on the host's atoms beside it. By this method an electron also traps itself in the perfect crystal, by 0.60 eV, so no more than the rest of its depth binds it to the defect. Whether a charge more negative than 0 is stable isn't known, since that turns on an energy that this method can't give. The hybrid ran only on its structures, so a level beside a charge of −3 isn't settled here either.", "As the Fermi level rises through the gap, the defect's charge seems to go from +1 to 0, then −3. (+1/0) lies 5.61 eV above the valence-band top and 0.71 eV below the conduction-band bottom. (0/−3) isn't settled, and came out 6.06 eV above the valence-band top and 0.25 eV below the conduction-band bottom. It takes more than one electron at once (negative U), and there the charge −1 lies 0.38 eV higher and −2 lies 0.07 eV higher.", "Counting from the valence-band top, the study from r²SCAN's energies, in the same gap, has (+1/0) at 5.43 eV; (0/−3) unsettled at 6.05 eV. That study's energy at a charge of 0 isn't plain r²SCAN's, whose self-interaction tends to spread a carrier. The trapped electron's energy is taken from its orbital, as calculated in the same structure without that carrier. Not all of that study's levels are settled.", "At a charge of +1, it has 3 Hf at 2.13 to 2.30 Å and 4 O at 2.56 to 2.59 Å, where O had 3 Hf at 2.02 to 2.14 Å and 4 O at 2.59 to 2.65 Å. At a charge of 0, with one unpaired electron and 82% of the atoms' spin on two Hf, it has 3 Hf at 2.13 to 2.24 Å and 3 O at 2.51 to 2.59 Å, where O had 3 Hf at 2.02 to 2.14 Å and 3 O at 2.59 to 2.65 Å. At a charge of −3, it has 3 Hf at 2.10 to 2.54 Å, 1 Si at 2.42 Å and 3 O at 2.51 Å, where O had 3 Hf at 2.02 to 2.14 Å and 2 O at 2.66 to 2.71 Å, and lies 0.6 Å off the site, and one O atom has moved 0.9 Å away from the defect's site.", "With self-interaction taken out, the study in r²SCAN traps an electron 0.89 eV from the conduction-band bottom, at a charge of 0. Methods can differ by half an eV or more on such a carrier, even on one structure.", "That near the conduction-band bottom, and at so high a charge, (0/−3) may not lie in the gap at all, given the error of the correction for the cell's size.", "HSE06 often makes so wide a gap too narrow, by a few tenths of an eV or, in the widest, by over 2 eV, so levels may lie further from one edge or both than is given, and one just inside the true gap may be missed."]}, "run_times": {"this_property": ["Our DFT code, HSE06 single point with band energies (12 atoms, 75 k-points, bands at 5 k-points): 48 s on 16 vCPUs (AMD EPYC).", "Our DFT code, r²SCAN single point with band energies (12 atoms, 147 k-points, bands at 4 k-points): 10 s on 4 vCPUs (AMD EPYC).", "Our DFT code, r²SCAN DFPT Γ-point phonons, permittivity and Born charges with their ground state (12 atoms, 75 k-points, further k-points of its own for the field's response): 17 s on 16 vCPUs (AMD EPYC).", "pydefect, finite-size charge corrections, 30 runs: 2 to 4 s each on 4 vCPUs, summing to 71 s.", "Its runs, timed or not, include those on the perfect crystal, and the semilocal search for the defect's structures."]}}